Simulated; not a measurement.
{"material": "A free film of monoclinic (P2₁/c) Hf0.5Zr0.5O2 with (001) faces, 8 layers of cations thick, at its crystal's own lattice, bare", "series": ["A free film of monoclinic (P2₁/c) Hf0.5Zr0.5O2 with (001) faces, at its crystal's own lattice, bare. What changes is the thickness.", "A free film of a compound in the phase monoclinic (P2₁/c) with (001) faces, 8 layers of cations thick, at its crystal's own lattice, bare. What changes is the compound.", "A free film of monoclinic (P2₁/c) Hf0.5Zr0.5O2 with (001) faces, 8 layers of cations thick, bare. What changes is the strain.", "A free film of monoclinic (P2₁/c) Hf0.5Zr0.5O2 with (001) faces, 8 layers of cations thick, at its crystal's own lattice, with both faces ended alike. What changes is the ending.", "A free film of Hf0.5Zr0.5O2 with faces that come from the fluorite cube's {100}, 8 layers of cations thick, at its crystal's own lattice, bare. What changes is the phase and its face."], "method": "Plane-wave PAW DFT in VASP 6.6.1, with static nuclei and a 600 eV cutoff, on a neutral periodic film of Hf8Zr8O32 with 14 Å of vacuum and a dipole correction. It was cut from the crystal's r²SCAN+rVV10 structure (indexed on a cell of 5.109, 5.208 and 5.269 Å at 90.0°, 99.2° and 90.0°), with a face of 5.109 × 5.208 Å at 90.0°. Hf and Zr fill alternate planes, which cross the film. Energies are on a 2×2 k-mesh that is shifted off Γ. Levels are on a 2×2 one with Γ, which can miss a band's edge, and so are HSE06's energies, as differences from r²SCAN+rVV10's. One-shot HSE06 is HSE06's energy and levels on r²SCAN+rVV10's orbitals, without self-consistency. There is no vibrational energy, substrate or electrode. The learned potential PET-MAD, with an electrostatic term of ours, relaxed 324 arrangements of a face on 1 cut between the layers of cations, with the inside held, and then 10 whole films. It also relaxed 3 starts made from the forms that like films take at another thickness or strain, in a smaller cell or in a like compound, or from its own with Hf and Zr exchanged. With steps from PET-MAD, r²SCAN+rVV10 relaxed 1 structure. No larger cell was searched, and no other phase unless this film or a like one fell into it. Every atom was free, with no symmetry. The other functionals' values are single points on that structure and on its crystal's. By our own marks, a film keeps its phase if at most a twentieth of its middle layers' bonds break, as few are new, and as vectors they lie within 0.42 Å of the crystal's on average. A bond that moves by over 1.2 Å counts as broken.", "known_errors": ["r²SCAN+rVV10's bare surface energies, as means over Wulff shapes, against 17 measured on oxides, nearly all by calorimetry on powders: 28% off on average (our mark is 25%), and 7 are too large in size; the changes between them are 79% off (mark 50%), and 37 of 49 go the right way. This missed our marks. The measurements disagree too: monoclinic ZrO2 has 3.45 J/m² by its heat of solution (Radha et al., 2009), and 1.93 by that of adsorbing water (Drazin and Castro, 2015).", "r²SCAN+rVV10's shifts of the outer atoms, against 18 from diffraction on TiO2, Al2O3, MgO and ZnO: 64% off on average (our mark is 40%), and 12 are too large in size; 16 of 18 have the right sign. This missed our marks.", "The crystals' ionisation energies in HSE06, one-shot or self-consistent, against 9 from photoemission on oxides and GaN: 7% off on average (our mark is 10%), and 3 are too large in size; the changes between them are 71% off (mark 50%), and 24 of 27 go the right way. This missed our marks.", "A search with twice the effort, from another seed, found a lower form, by over 0.02 J/m², in 0 of 40 bare films that keep their phase. The largest gain was 0.00 J/m², or 0% of their mean surface energy.", "The records give the forms so found, but a film with no such start may have missed as much.", "In PBEsol, Quantum ESPRESSO's energies for each area differ from VASP's by 1.1% on average, in 82 of our bare films.", "On average over the 306 of our bare Hf0.5Zr0.5O2 films that had both, one-shot HSE06 differs from self-consistent HSE06 by 0.2% in the energy for each area, +0.05 eV (+0.6%) in the ionisation energy and +0.13 eV (+2.4%) in the gap."], "thickness_at_the_crystal's_density_nm": 2.08, "r²SCAN+rVV10_phase": "Of the 70 bonds that its middle has as cut, it has broken 0, and it has made 0 new. As vectors they lie 0.08 Å from the crystal's. The coordination there is 6.7. So it keeps its phase.", "energies": {"about": "The film's energy over that of its crystal, for the area of its two faces, so it's their mean.", "surface_energy_J_per_m2": {"r²SCAN+rVV10": 1.931, "r²SCAN": 1.674, "PBEsol": 1.622, "LDA": 1.908, "one-shot HSE06": 1.546, "HSE06": 1.544, "spread_as_percent_of_the_main_value": 20}, "the_compound's_usual_phase": "monoclinic (P2₁/c)", "the_film's_energy_over_that_phase's_crystal_meV_per_cation": {"r²SCAN+rVV10": 401.3, "r²SCAN": 347.9, "PBEsol": 336.9, "LDA": 396.3, "one-shot HSE06": 321.1, "HSE06": 320.6}, "its_own_crystal's_part_of_that_meV_per_cation": {"r²SCAN+rVV10": 0.4, "r²SCAN": 0.3, "PBEsol": 0.1, "LDA": 0.3, "one-shot HSE06": 0.1, "HSE06": 0.1}}, "r²SCAN+rVV10_stress": {"about": "The film's stress beyond its crystal's, as the mean of its two faces. It's positive where a face would shrink, and x is along the cell's first axis.", "surface_stress_N_per_m": {"xx": 2.92, "yy": 4.2, "xy": 5.46}}, "levels_eV": {"the_top's_vacuum_over_the_bottom's": {"r²SCAN+rVV10": 0.17, "r²SCAN": 0.17, "PBEsol": 0.16, "LDA": 0.15, "HSE06": 0.17}, "about_the_edges": "Against the vacuum beside each face. The film's own edges are its last filled and first empty levels, wherever in the film they lie. The crystal's edges are those of the bulk, placed by the mean potential at the middle layers' cations, so they leave out surface states and confinement.", "the_film's_own_edges": {"r²SCAN+rVV10": {"top": {"ionisation_energy": 7.31, "electron_affinity": 3.51}, "bottom": {"ionisation_energy": 7.14, "electron_affinity": 3.34}, "gap": 3.8}, "one-shot HSE06": {"top": {"ionisation_energy": 8.07, "electron_affinity": 3.06}, "bottom": {"ionisation_energy": 7.9, "electron_affinity": 2.89}, "gap": 5.01}, "HSE06": {"top": {"ionisation_energy": 8.01, "electron_affinity": 3.13}, "bottom": {"ionisation_energy": 7.85, "electron_affinity": 2.96}, "gap": 4.89}}, "the_crystal's_edges": {"r²SCAN+rVV10": {"top": {"ionisation_energy": 7.75, "electron_affinity": 3.43}, "bottom": {"ionisation_energy": 7.58, "electron_affinity": 3.26}, "gap": 4.32}, "one-shot HSE06": {"top": {"ionisation_energy": 8.48, "electron_affinity": 2.97}, "bottom": {"ionisation_energy": 8.31, "electron_affinity": 2.8}, "gap": 5.51}, "HSE06": {"top": {"ionisation_energy": 8.46, "electron_affinity": 3.05}, "bottom": {"ionisation_energy": 8.29, "electron_affinity": 2.88}, "gap": 5.41}}}, "r²SCAN+rVV10_structure": {"about": "Coordinations are Hoppe's effective ones, with their weighted bond lengths. An anion's charge is Bader's, with its hydrogens'. A face's anions are those down to 1.2 Å under its outer layer of cations.", "space_group_within_0.05_A": "P1", "its_cut_leaves_two_like_faces": true, "the_crystal": {"coordination": 6.7, "bond_A": 2.134, "bader_charge_e": 2.66, "anions": ["4 O on 3 cations at 2.09 Å, -1.31 e", "4 O on 4 cations at 2.20 Å, -1.36 e"]}, "layers_of_cations_from_the_top": {"coordination": [4.9, 6.4, 6.6, 6.7, 6.7, 6.6, 6.3, 4.9], "bond_A": [2.062, 2.125, 2.131, 2.132, 2.132, 2.13, 2.122, 2.061], "bader_charge_e": [2.6, 2.66, 2.66, 2.66, 2.66, 2.66, 2.66, 2.59]}, "spacings_between_them_A": [2.641, 2.628, 2.618, 2.615, 2.62, 2.631, 2.64], "their_changes_from_the_crystal's_percent": [1.6, 1.1, 0.7, 0.6, 0.7, 1.2, 1.5], "each_face's_anions_and_any_foreign_ones_inside": {"top": ["2 O on 2 cations at 2.04 Å, -1.28 e", "1 O on 3 cations at 2.05 Å, -1.28 e", "1 O on 4 cations at 2.24 Å, -1.37 e"], "bottom": ["2 O on 2 cations at 2.03 Å, -1.27 e", "1 O on 3 cations at 2.05 Å, -1.28 e", "1 O on 4 cations at 2.24 Å, -1.37 e"]}, "cell_A": [[5.109, 0.0, 0.0], [0.0, 5.208, 0.0], [0.0, 0.0, 34.5]], "fractional_positions": {"O": "0.2173 0.7027 0.7965; 0.7690 0.1964 0.7863; 0.6976 0.7009 0.7489; 0.3022 0.2508 0.7365; 0.2290 0.7661 0.7220; 0.8517 0.3245 0.7066; 0.7568 0.8255 0.6741; 0.3877 0.2550 0.6569; 0.2971 0.7416 0.6475; 0.9369 0.1746 0.6294; 0.8350 0.6695 0.5991; 0.4720 0.2441 0.5797; 0.3774 0.7579 0.5722; 0.0218 0.3299 0.5530; 0.9166 0.8341 0.5237; 0.5559 0.2583 0.5035; 0.4604 0.7440 0.4964; 0.1051 0.1711 0.4773; 0.0009 0.6681 0.4478; 0.6387 0.2419 0.4278; 0.5447 0.7555 0.4201; 0.1859 0.3256 0.4020; 0.0874 0.8277 0.3710; 0.7184 0.2614 0.3525; 0.6291 0.7486 0.3428; 0.2629 0.1835 0.3270; 0.1736 0.6780 0.2932; 0.7840 0.2322 0.2781; 0.7164 0.7449 0.2632; 0.3207 0.2961 0.2521; 0.2603 0.8035 0.2136; 0.8039 0.2848 0.2035", "Zr": "0.4569 0.9537 0.7709; 0.5213 0.5444 0.6956; 0.6033 0.9571 0.6199; 0.6866 0.5429 0.5441; 0.7705 0.9584 0.4682; 0.8552 0.5421 0.3922; 0.9427 0.9563 0.3154; 0.0277 0.5322 0.2363", "Hf": "0.9950 0.4663 0.7624; 0.0820 0.0447 0.6846; 0.1685 0.4583 0.6079; 0.2528 0.0431 0.5320; 0.3366 0.4575 0.4562; 0.4202 0.0448 0.3804; 0.4996 0.4577 0.3046; 0.5638 0.0448 0.2307"}}, "run_times": ["a crystal's r²SCAN+rVV10 relaxation in VASP, with steps from PET-MAD, 2 runs (12 atoms): 255 to 263 s each on 16 vCPUs (AMD EPYC).", "a search of the faces with the learned potential PET-MAD, 2 runs (48 atoms): 182 to 269 s each on 16 vCPUs (AMD EPYC, Intel Xeon).", "a film's r²SCAN+rVV10 relaxation in VASP, with steps from PET-MAD (48 atoms): 699 s on 16 vCPUs (AMD EPYC).", "relaxations with the learned potential PET-MAD (48 atoms): 26 s on 8 vCPUs (AMD EPYC).", "a film's single points in VASP, in r²SCAN+rVV10, r²SCAN, PBEsol and the LDA, with Bader's charges by critic2 (48 atoms): 1,218 s on 16 vCPUs (AMD EPYC).", "a film's one-shot HSE06 single point in VASP, after one in r²SCAN+rVV10 (48 atoms): 858 s on 16 vCPUs (AMD EPYC).", "a film's HSE06 single point in VASP, after one in r²SCAN+rVV10 (48 atoms): 3,801 s on 32 vCPUs (AMD EPYC).", "a crystal's single points in VASP, in r²SCAN+rVV10, r²SCAN, PBEsol and the LDA, with Bader's charges by critic2 (12 atoms): 230 s on 8 vCPUs (AMD EPYC).", "a crystal's one-shot HSE06 single point in VASP, after one in r²SCAN+rVV10, 3 runs (12 atoms): 151 to 210 s each on 8 vCPUs (AMD EPYC).", "a crystal's HSE06 single point in VASP, after one in r²SCAN+rVV10 (12 atoms): 619 s on 16 vCPUs (Intel Xeon).", "a crystal's single points in VASP, in r²SCAN+rVV10, r²SCAN, PBEsol and the LDA, with Bader's charges by critic2, 2 runs (12 atoms): 261 to 322 s each on 16 vCPUs (AMD EPYC).", "a crystal's HSE06 single point in VASP, after one in r²SCAN+rVV10, 2 runs (12 atoms): 861 to 929 s each on 32 vCPUs (AMD EPYC)."]}